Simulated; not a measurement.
{"formula": "LiPd2Ge", "space_group": "Fm-3m", "property": "phonon-limited electrical resistivity", "method": {"name": "An attempt at harmonic phonons and their coupling to the electrons by linear response in r²SCAN, without spin–orbit coupling", "program": "dft", "known_error": "In our tests, several metals that have been made had an imaginary phonon in PBEsol, and of the 48 that didn't, three had one in r²SCAN."}, "values": {"resistivity_300K_microohm_cm": null}, "structure": {"cell": {"a": 6.025}, "sites": [["Li", "4a", 0, 0, 0], ["Pd", "8c", 0.25, 0.25, 0.25], ["Ge", "4b", 0.5, 0.5, 0.5]], "relaxed_in": "r²SCAN", "starting_structure": "a calculated one from the Materials Project"}, "ground_state": {"method": "r²SCAN", "program": "dft", "energy_above_hull_meV_per_atom": 0, "magnetic_order": "none"}, "notes_on_the_results": {"notes": ["No value is given. In r²SCAN it has an imaginary harmonic phonon, of 0.7i meV at q = (0.33, 0.33, 0) in the reciprocal axes of the cell that is given, which is small enough to be an error of the meshes or the functional. In that phonon, Pd has 54% of the atoms' mean square displacement, Li 23% and Ge 23%. Of the mean square motion between Pd and its nearest neighbours (Ge and Li), nearly all is across the bonds. There were 5 runs, in which the phonons' mesh, the k-points and the Fermi surface's mesh stood for supercells of the following widths. At 13, 38 and 102 Å, some phonons came out imaginary between the calculated wavevectors. At 17, 34 and 111 Å, the same happened. At 21, 43 and 111 Å, the same happened. At 26, 51 and 111 Å, a calculated phonon was imaginary, at 0.5i meV. At 26, 77 and 111 Å, a calculated phonon was imaginary, at 0.7i meV."]}, "run_times": {"this_property": ["r²SCAN single point (4 atoms, 6×6×6 k-mesh): 4 s on 4 vCPUs (Intel Xeon).", "r²SCAN relaxation, 2 runs (4 atoms, 4 steps): 7 s (9×9×9 k-mesh) and 19 s (16×16×16 k-mesh) on 4 vCPUs (Intel Xeon).", "r²SCAN DFPT electron–phonon coupling with its ground state, Boltzmann resistivity and Eliashberg equations, completed despite an imaginary phonon, 2 runs (4 atoms): 5.6 min (8×8×8 k-mesh, 4×4×4 q-mesh, 26×26×26 fine k- and q-mesh) and 8.6 min (9×9×9 k-mesh, 3×3×3 q-mesh, 24×24×24 fine k- and q-mesh) on 16 vCPUs (Intel Xeon).", "r²SCAN DFPT electron–phonon coupling with its ground state, Boltzmann resistivity and Eliashberg equations, completed despite an imaginary phonon, 3 runs (4 atoms, 26×26×26 fine k- and q-mesh): from 6.1 min (10×10×10 k-mesh, 5×5×5 q-mesh) to 10 min (18×18×18 k-mesh, 6×6×6 q-mesh) on 60 vCPUs (Intel Xeon), summing to 23 min.", "Together these used 27 vCPU-hours."]}}